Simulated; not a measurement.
{"formula": "Cu2Sb", "space_group": "P4/nmm", "property": "relaxed structure and ground state", "method": {"name": "r²SCANh", "program": "dft", "in_general": "The crystal is relaxed with density functional theory in a plane-wave PAW code, using r²SCANh, a hybrid of r²SCAN with a tenth of exact exchange, with spin. DFT starts from a learned potential's guess (PET-MAD or PET-OMat) where that lies near the starting structure, and from the starting structure too where the guess goes far. A few collinear magnetic orders are tried wherever a moment survives, and the relaxation keeps the starting symmetry unless such an order lowers it. All this is at 0 K, for perfectly ordered crystals, without zero-point energy, spin–orbit coupling, a Hubbard U or long-range dispersion forces. Here r²SCAN relaxes each crystal first and searches its magnetic orders. r²SCANh then relaxes it again on a coarser k-mesh, and its energy is corrected to the usual mesh by the change that r²SCAN shows between the two. That leaves an error of about 2 meV per atom in an insulator, and up to 20 in a metal. Where both functionals give a crystal no moments and a gap of over 0.15 eV, and r²SCAN shows that the coarser mesh displaces its structure, that is corrected in the same way."}, "notes": ["r²SCANh began from r²SCAN's result, and ran on a coarser k-mesh. Its energy is corrected to the usual mesh by the change that r²SCAN shows between the two, which in a metal leaves it uncertain by 5 to 20 meV per atom."], "values": {"volume_Å3_per_atom": 16.15, "density_g_per_cm3": 8.53, "formation_energy_eV_per_atom": -0.002, "band_gap_eV": 0.0, "magnetic_order": "none"}, "structure": {"origin_choice": 2, "cell": {"a": 3.984, "c": 6.103}, "sites": [["Cu", "2a", 0.75, 0.25, 0], ["Cu", "2c", 0.25, 0.25, 0.2704], ["Sb", "2c", 0.25, 0.25, 0.7052]], "relaxed_in": "r²SCANh", "starting_structure": "a measured one from the Crystallography Open Database", "before_relaxation": {"space_group": "P4/nmm", "origin_choice": 2, "cell": {"a": 4.001, "c": 6.104}, "sites": [["Cu", "2a", 0.75, 0.25, 0], ["Cu", "2c", 0.25, 0.25, 0.27], ["Sb", "2c", 0.25, 0.25, 0.7]]}}, "measured": ["Measured at an unlisted temperature: a = 4.001 Å and c = 6.104 Å (Zeitschrift für Kristallographie 171, 23, 1985; COD 9008317). The relaxed volume is 0.9% smaller. In the measured cell, the relaxed fractional coordinates put every atom within 0.04 Å of its measured place."], "notes_on_the_results": {"notes": ["Relaxed Cu₂Sb: space group P4/nmm, 6 atoms in the primitive cell, 16.15 Å³ per atom, 8.53 g/cm³", "Neighbours: Cu1 has 8 Cu (4 at 2.59 and 4 at 2.82 Å) and 4 Sb at 2.68 Å [cuboctahedron]. Cu2 has 4 Cu at 2.59 Å and 5 Sb (1 at 2.65 and 4 at 2.82 Å). Sb has 9 Cu (1 at 2.65, 4 at 2.68 and 4 at 2.82 Å). The shortest Sb–Sb distance is 3.77 Å.", "Formation energy: −0.002 eV per atom, from fcc Cu (space group Fm-3m) and rhombohedral Sb (space group R-3m).", "Magnetism: no moments. No lower state with moments came from a search in r²SCAN.", "r²SCAN had relaxed the crystal to 16.14 Å³ per atom.", "Band gap (r²SCANh): none, so it is a metal."]}, "run_times": {"this_calculation": ["r²SCAN single point, 7 runs (6 atoms): from 4 s (128 k-points) to 15 s (384 k-points, spin-polarised, light settings) on 4 vCPUs (AMD EPYC), summing to 65 s.", "r²SCAN relaxation (6 atoms, 384 k-points, 4 steps): 16 s on 4 vCPUs (AMD EPYC).", "r²SCANh relaxation (6 atoms, 128 k-points, 5 steps): 3.0 min on 16 vCPUs (Intel Xeon).", "Together these used 53 vCPU-minutes."]}}